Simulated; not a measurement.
{"formula": "NiSn4", "space_group": "Fddd", "property": "relaxed structure and formation energy", "method": {"name": "r²SCAN", "program": "dft", "known_error": "On alloys and other crystals with few anions or none in our tests, it missed measured formation enthalpies by 0.05 eV per atom and volumes by 1.5% on average. Its competing phases and elements may have used any of our builds. Put on one zero, their energies agreed within 0.13 meV per atom in nine of ten, but about one magnetic run in fifty ended in another state."}, "notes": ["A learned potential took the relaxation's first steps, and DFT finished it. No distortion of lower symmetry was looked for, except any that an order of spins or orbitals brings, so the crystal may be unstable against one.", "The values with spin–orbit coupling rest on a further run, with no atom moved. All the others leave it out.", "The hull is built from a list of measured and predicted phases of these elements, in the same method. Most of those were relaxed by a learned potential and then loosely by DFT, which in a few left the potential's cell as it was.", "In our tests the cohesive energies of 22 transition metals missed by 0.4 eV per atom on average, and a compound carries its elements' errors in proportion.", "The states at the Fermi level are averaged over about 0.1 eV.", "The formation energy is relative to ferromagnetic fcc Ni and grey Sn.", "r²SCAN puts grey tin, the reference for Sn, about 0.1 eV per atom too far below white tin, the metal (against the real difference in Mehl et al., arXiv:2010.07168). So a metal's formation energy can be about 0.1 eV too high for each Sn atom, as our fit to measured intermetallics also finds, with a wide scatter. That changes its energy above the hull only where elemental Sn is a competing phase."], "caution": "Some of these results are doubtful; see the notes after them.", "structure": {"origin_choice": 2, "cell": {"a": 6.722, "b": 11.115, "c": 12.652}, "sites": [["Ni", "8a", 0.125, 0.125, 0.125], ["Sn", "32h", 0.0885, 0.3449, 0.0116]], "relaxed_in": "r²SCAN", "before_relaxation": {"source": "a calculated one from the Open Quantum Materials Database", "space_group": "Fdd2", "cell": {"a": 11.67, "b": 12.362, "c": 6.719}, "sites": [["Ni", "8a", 0, 0, 0], ["Sn", "16b", 0.1042, 0.1842, 0.9951], ["Sn", "16b", 0.1238, 0.4242, 0.7804]]}}, "values": {"formation_energy_eV_per_atom": 0.021, "energy_above_hull_meV_per_atom": 105, "cohesive_energy_eV_per_atom": 3.52, "band_gap_eV": 0.0, "states_at_fermi_level_per_eV_per_atom": 0.43, "unenhanced_sommerfeld_coefficient_mJ_per_K2_per_mol_of_atoms": 1.02, "density_g_per_cm3": 7.5, "volume_Å3_per_atom": 23.63, "magnetic_order": "none", "formation_energy_with_spin_orbit_eV_per_atom": 0.024, "band_gap_with_spin_orbit_eV": 0.0, "states_at_fermi_level_with_spin_orbit_per_eV_per_atom": 0.43, "dimensions_of_bonding": 3, "is_polar": false, "nearest_neighbours_Å": {"Ni–Sn": 2.61}, "neighbours": {"Ni": "8 Sn (4 at 2.61 and 4 at 2.84 Å)", "Sn": "2 Ni at 2.61 and 2.84 Å and 5 Sn at 2.91 to 3.26 Å"}, "lowest_mixture_of_other_formulas": [{"formula": "Sn", "share_of_atoms": 0.6}, {"formula": "NiSn", "space_group": "P6_3/mmc", "share_of_atoms": 0.4, "formation_energy_eV_per_atom": -0.21}], "energy_above_that_mixture_meV_per_atom": 105}, "notes_on_the_results": {"notes": ["The crystal's relaxation moved far from the starting structure.", "The crystal's relaxation began in space group Fdd2 with 10 atoms in the primitive cell, and ended within 0.03 Å of the higher symmetry of space group Fddd.", "Another structure of this formula, one built by analogy in space group Ccce, lies 22 meV per atom below the crystal. That structure has a formation energy of −0.001 eV per atom and 22.8 Å³ per atom, and is listed with 10 atoms in its primitive cell. On its own mesh of k-points, that structure's gap is zero in r²SCAN.", "No lower state came from starting with parallel or opposed spins."]}, "run_times": {"relaxation_and_ground_state": ["The learned potential PET-OMat, first guess at the structure, which DFT may not use (10 atoms): 11 s on 4 vCPUs (AMD EPYC).", "r²SCAN single point, 7 runs (10 atoms): from 8 s (189 k-points, light settings) to 32 s (45 k-points, spin-polarised) on 4 vCPUs, summing to 1.8 min.", "r²SCAN single point, 5 runs (spin-polarised, light settings): from 9 s (10 atoms, 189 k-points) to 39 s (20 atoms, 108 k-points) on 16 vCPUs, summing to 1.8 min.", "r²SCAN relaxation, 3 runs (10 atoms): from 22 s (384 k-points, 4 steps) to 52 s (192 k-points, 13 steps) on 16 vCPUs (Intel Xeon), summing to 1.7 min.", "r²SCAN single point with band energies (10 atoms, 6×6×6 k-mesh, bands at 160 k-points): 32 s on 16 vCPUs (Intel Xeon).", "r²SCAN single point with density of states (10 atoms, 105 k-points, 840-point k-mesh for the density of states): 14 s on 16 vCPUs (Intel Xeon).", "r²SCAN+SOC single point with density of states (10 atoms, 105 k-points, 840-point k-mesh for the density of states): 2.8 min on 16 vCPUs (Intel Xeon).", "Together these used 2.0 vCPU-hours."]}}